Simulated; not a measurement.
{"formula": "C7H10Cl3NO4", "space_group": "P3_1", "property": "orbital make-up of the electronic states", "method": {"name": "r²SCAN+rVV10, with Löwdin's projections of the states", "program": "our DFT code", "known_error": "In our tests on 61 crystals, our DFT code and VASP agreed within 0.05 eV on a centre and 1 point on a share nine times in ten, but another choice of orbitals often changes a share by 10 to 60% of itself, and typically moves a centre by 0.1 eV, or by 0.3 for an early metal's d and 0.7 for a metal's p."}, "notes": ["Our DFT code projects the states on free atoms' orbitals, made orthogonal by Löwdin's method, and our own script averages over energy, so counts and shares are approximate.", "A shell's centre is the mean energy of the middle 80% of its filled states, over all its element's atoms, and its marks are the means around their 10% and 90% points. Its count includes its share of the bonds, so a formally empty shell has one too.", "What a shell has below the lowest energy that is counted, as in the 2s bands of N, O and F, is left out, so its count can be short.", "Energies are from the valence-band top, and states are counted down to −12 eV. A shell may have gaps between its marks, so its centre is a mean and needn't be a level. Weight in a distant band can pull a mark far out, and the centre too.", "The shares of the highest filled and the lowest empty state are means over any states that are degenerate with them. Those within 0.3 eV can differ, since a flatter band nearby can outweigh that state.", "The remaining notes are on the crystal's structure and ground state.", "In a crystal of molecules, the gap in r²SCAN+rVV10 was typically 35 to 45% narrower than by G₀W₀ in our tests."], "caution": "Some of these results are doubtful; see the notes after them.", "structure": {"cell": {"a": 9.617, "c": 9.944}, "sites": [["C", "3a", 0.0194, 0.2444, 0], ["C", "3a", 0.0454, 0.305, 0.514], ["C", "3a", 0.0579, 0.5083, 0.9503], ["C", "3a", 0.1359, 0.4237, 0.0222], ["C", "3a", 0.3655, 0.1387, 0.2169], ["C", "3a", 0.3783, 0.1447, 0.6696], ["C", "3a", 0.4332, 0.1953, 0.8131], ["H", "3a", 0.0379, 0.2052, 0.9022], ["H", "3a", 0.029, 0.169, 0.0767], ["H", "3a", 0.062, 0.6066, 1.0074], ["H", "3a", 0.1073, 0.5517, 0.8508], ["H", "3a", 0.1479, 0.4514, 0.1295], ["H", "3a", 0.206, 0.7448, 0.649], ["H", "3a", 0.3526, 0.2306, 0.9792], ["H", "3a", 0.3678, 0.2386, 0.6175], ["H", "3a", 0.4979, 0.1416, 0.4983], ["H", "3a", 0.6136, 0.1903, 0.6349], ["O", "3a", 0.3313, 0.2235, 0.8788], ["O", "3a", 0.3671, 0.2357, 0.1332], ["O", "3a", 0.4406, 0.1691, 0.3244], ["O", "3a", 0.553, 0.2014, 0.8599], ["N", "3a", 0.4981, 0.1165, 0.5987], ["Cl", "3a", 0.0852, 0.1779, 0.4105], ["Cl", "3a", 0.1002, 0.4867, 0.4254], ["Cl", "3a", 0.1632, 0.3495, 0.6622]], "relaxed_in": "r²SCAN+rVV10", "starting_structure": "a measured one from the Crystallography Open Database"}, "values": {"filled_shells": {"C 2p": {"electrons_per_atom": 2.5, "centre_eV": -4.66, "lower_mark_eV": -8.8, "upper_mark_eV": -2.0}, "H 1s": {"electrons_per_atom": 0.6, "centre_eV": -5.12, "lower_mark_eV": -9.4, "upper_mark_eV": -1.9}, "O 2p": {"electrons_per_atom": 4.7, "centre_eV": -2.83, "lower_mark_eV": -7.0, "upper_mark_eV": -0.2}, "N 2p": {"electrons_per_atom": 3.6, "centre_eV": -6.35, "lower_mark_eV": -9.1, "upper_mark_eV": -3.3}, "Cl 3p": {"electrons_per_atom": 5.0, "centre_eV": -2.57, "lower_mark_eV": -6.4, "upper_mark_eV": -1.0}}, "shares_within_0.3_eV_of_the_valence_band_top_percent": {"O 2p": 78, "Cl 3p": 10, "C 2p": 7, "H 1s": 1, "N 2p": 1, "the rest": 2}, "shares_within_0.3_eV_of_the_conduction_band_bottom_percent": {"Cl 3p": 38, "C 2p": 21, "O 2p": 5, "H 1s": 1, "the rest": 35}, "shares_of_the_highest_filled_state_percent": {"O 2p": 80, "C 2p": 9, "Cl 3p": 6, "H 1s": 2, "N 2p": 1, "the rest": 2}, "shares_of_the_lowest_empty_state_percent": {"Cl 3p": 42, "C 2p": 14, "O 2p": 2, "H 1s": 1, "the rest": 42}}, "ground_state": {"method": "r²SCAN+rVV10", "program": "our DFT code", "energy_above_hull_meV_per_atom": 226, "magnetic_order": "none"}, "notes_on_the_results": {"notes": ["The rest of the states lies in shells that aren't named, such as most elements' outer s, or in no orbital, as between the atoms. At the lowest empty state it is so large that the named shells are a poor description."]}, "run_times": {"this_property": ["Our DFT code, r²SCAN+rVV10 single point with density of states (75 atoms, 3×3×3 k-mesh, 294-point k-mesh for the density of states): 3.5 min on 16 vCPUs (Intel Xeon)."]}}